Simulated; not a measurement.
{"formula": "BaIr2Sn4", "space_group": "Pnma", "property": "relaxed structure and formation energy", "method": {"name": "r²SCAN", "program": "our DFT code", "known_error": "On alloys and other crystals with few anions or none in our tests, it missed measured formation enthalpies by 0.05 eV per atom and volumes by 1.5% on average. Its competing phases and elements may have used any of our builds. Put on one zero, their energies agreed within 0.13 meV per atom in nine of ten, but about one magnetic run in fifty ended in another state."}, "notes": ["A learned potential took the relaxation's first steps, and DFT finished it. No distortion of lower symmetry was looked for, except any that an order of spins or orbitals brings, so the crystal may be unstable against one.", "The values with spin–orbit coupling rest on a further run, with no atom moved. All the others leave it out. In our tests on six compounds, our DFT code and VASP differed by 0.01 eV per atom on average in the coupling's effect on the formation energy.", "The hull is built from a list of measured and predicted phases of these elements, in the same method. Most of those were relaxed by a learned potential and then loosely by DFT, which in a few left the potential's cell as it was.", "In our tests the cohesive energies of 22 transition metals missed by 0.4 eV per atom on average, and a compound carries its elements' errors in proportion.", "The states at the Fermi level are averaged over about 0.1 eV.", "A label such as Ir1 counts that element's sites, in the structure's order.", "The formation energy is relative to bcc Ba, fcc Ir and grey Sn.", "Our list of phases has no other structure of this formula, so none was compared.", "r²SCAN puts grey tin, the reference for Sn, about 0.1 eV per atom too far below white tin, the metal (against the real difference in Mehl et al., arXiv:2010.07168). So a metal's formation energy can be about 0.1 eV too high for each Sn atom, as our fit to measured intermetallics also finds, with a wide scatter. That changes its energy above the hull only where elemental Sn is a competing phase."], "values": {"formation_energy_eV_per_atom": -0.452, "energy_above_hull_meV_per_atom": 44, "cohesive_energy_eV_per_atom": 4.64, "band_gap_eV": 0.0, "states_at_fermi_level_per_eV_per_atom": 0.31, "unenhanced_sommerfeld_coefficient_mJ_per_K2_per_mol_of_atoms": 0.73, "density_g_per_cm3": 10.42, "volume_Å3_per_atom": 22.69, "magnetic_order": "none", "formation_energy_with_spin_orbit_eV_per_atom": -0.441, "band_gap_with_spin_orbit_eV": 0.0, "states_at_fermi_level_with_spin_orbit_per_eV_per_atom": 0.32, "dimensions_of_bonding": 3, "is_polar": false, "nearest_neighbours_Å": {"Ir–Sn": 2.73, "Ba–Sn": 3.25}, "neighbours": {"Ba": "10 Sn at 3.25 to 3.79 Å and 6 Ir (4 at 3.60, 1 at 3.80 and 1 at 3.85 Å) [1 more Sn at 4.02 Å]", "Ir1 and Ir2": "7 Sn at 2.73 to 2.96 Å and 2 Ba at 3.60 Å", "Sn1": "4 Ir (1 at 2.73, 1 at 2.74 and 2 at 2.88 Å), 9 Sn at 3.13 to 3.75 Å and 1 Ba at 3.79 Å [1 more Ba at 4.02 Å]", "Sn2": "3 Ir (2 at 2.76 and 1 at 2.77 Å), 4 Sn (1 at 3.01 and 3 at 3.33 Å) and 3 Ba (2 at 3.25 and 1 at 3.47 Å)", "Sn3": "4 Ir (2 at 2.79, 1 at 2.80 and 1 at 2.96 Å), 5 Sn (1 at 3.01, 2 at 3.33 and 2 at 3.40 Å) and 3 Ba (2 at 3.30 and 1 at 3.64 Å)", "Sn4": "3 Ir (2 at 2.75 and 1 at 2.90 Å), 4 Sn (1 at 3.13, 2 at 3.25 and 1 at 3.33 Å) and 3 Ba (2 at 3.28 and 1 at 3.42 Å)"}, "lowest_mixture_of_other_formulas": [{"formula": "BaIr4Sn6", "space_group": "I-42m", "share_of_atoms": 0.524, "formation_energy_eV_per_atom": -0.419, "structure_is_from": "OQMD"}, {"formula": "BaIrSn3", "space_group": "I4mm", "share_of_atoms": 0.476, "formation_energy_eV_per_atom": -0.582, "structure_is_by_analogy": true}], "energy_above_that_mixture_meV_per_atom": 44}, "structure": {"cell": {"a": 19.001, "b": 4.582, "c": 7.299}, "sites": [["Ba", "4c", 0.1417, 0.25, -0.0016], ["Ir", "4c", 0.2121, 0.25, 0.5105], ["Ir", "4c", 0.4647, 0.25, 0.7592], ["Sn", "4c", 0.0682, 0.25, 0.4818], ["Sn", "4c", 0.304, 0.25, 0.2168], ["Sn", "4c", 0.3183, 0.25, 0.8064], ["Sn", "4c", 0.47, 0.25, 0.3624]], "relaxed_in": "r²SCAN", "before_relaxation": {"source": "a calculated one from the Alexandria database", "space_group": "Pnma", "cell": {"a": 19.171, "b": 4.602, "c": 7.364}, "sites": [["Ba", "4c", 0.1413, 0.25, 0.0012], ["Ir", "4c", 0.2125, 0.25, 0.514], ["Ir", "4c", 0.4643, 0.25, 0.76], ["Sn", "4c", 0.0691, 0.25, 0.4844], ["Sn", "4c", 0.3037, 0.25, 0.2196], ["Sn", "4c", 0.3175, 0.25, 0.8064], ["Sn", "4c", 0.4697, 0.25, 0.3601]]}}, "notes_on_the_results": {"notes": ["No moments survive from a start with parallel spins."]}, "run_times": {"relaxation_and_ground_state": ["The learned potential PET-MAD, first guess at the structure, which DFT may not use (28 atoms): 15 s on 4 vCPUs (AMD EPYC).", "Our DFT code, r²SCAN single point (28 atoms, 16 k-points, spin-polarised): 85 s on 4 vCPUs (Intel Xeon).", "Our DFT code, r²SCAN single point, 3 runs (28 atoms): from 15 s (48 k-points, light settings) to 55 s (48 k-points, spin-polarised, light settings) on 16 vCPUs (Intel Xeon), summing to 1.9 min.", "Our DFT code, r²SCAN relaxation (28 atoms, 80 k-points, 6 steps): 25 s on 16 vCPUs (AMD EPYC).", "Our DFT code, r²SCAN single point with band energies (28 atoms, 84 k-points, bands at 102 k-points): 37 s on 16 vCPUs (AMD EPYC).", "Our DFT code, r²SCAN single point with density of states (28 atoms, 30 k-points, 240-point k-mesh for the density of states): 34 s on 16 vCPUs (Intel Xeon).", "Our DFT code, r²SCAN+SOC single point with density of states (28 atoms, 30 k-points, 240-point k-mesh for the density of states): 58 s on 16 vCPUs (AMD EPYC).", "Together these used 78 vCPU-minutes."]}}